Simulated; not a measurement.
{"formula": "Sc4SiPSe2", "space_group": "P2/m", "property": "optical response and colour of a metal", "method": {"name": "r²SCAN", "program": "dft", "known_error": "In our tests on 21 metals, its reflectance near 633 nm missed the measured one by 4 percentage points in the median, but by 19 to 28 in copper, TiN and AuAl₂, and in an earlier test by 38 in VN."}, "notes": ["The spectrum is that of independent particles, without local fields or spin–orbit coupling. The free electrons' damping isn't calculated, but taken as 0.1 eV. The transitions between bands are smeared by 0.1 eV, and their lifetimes, which would smooth peaks and dips, are left out.", "A reflectance is a flat surface's at normal incidence, and the colour is that of its mirror reflection in daylight. They and ε are means over polarisations. The film is free-standing and has that mean ε, and the sunlight is AM1.5G. The sphere is far smaller than the wavelength, and a value for a range is a mean over photon energy.", "The lowest plasmon is taken as the first energy at which ε₁ rises through zero with an ε₂ under 2, or under 5 if that zero is sharp. The strongest peak of energy loss can lie far higher. Over 8 eV ε₁ often grazes zero, so the plasmon can be many eV wide, and another zero could have counted. Its energy hasn't been tested against measurement."], "structure": {"cell": {"a": 6.638, "b": 3.826, "c": 6.71, "beta": 109.19}, "sites": [["Sc", "2m", 0.2572, 0, 0.7707], ["Sc", "2n", 0.2452, 0.5, 0.2333], ["Si", "1a", 0, 0, 0], ["P", "1e", 0.5, 0.5, 0], ["Se", "1f", 0, 0.5, 0.5], ["Se", "1g", 0.5, 0, 0.5]], "relaxed_in": "r²SCAN", "starting_structure": "a calculated one from the Alexandria database"}, "values": {"unscreened_plasma_energy_of_free_electrons_eV": 3.72, "least_unscreened_plasma_energy_over_polarisations_eV": 3.42, "polarisation_of_plasmon_and_onset": "in the direction in which the crystal conducts best", "lowest_plasmon_eV": 17.68, "interband_onset_eV": null, "reflectance_percent": {"450 nm": 34, "550 nm": 38, "633 nm": 41, "650 nm": 41}, "permittivity_at_633_nm": {"ε1": 5.8, "ε2": 13}, "interband_ε2": {"0.5 eV": 1.7, "0.75 eV": 2.7, "1 eV": 4.4, "1.25 eV": 8.1, "1.5 eV": 10, "2 eV": 13, "3 eV": 9.1, "5 eV": 8.7}, "colour_CIELAB": {"L*": 68, "a*": 2, "b*": 6, "C*": 6}, "sunlight_absorbed_by_an_opaque_piece_percent": 60, "daylight_through_a_10_nm_film_percent": 39, "width_of_hyperbolic_range_eV": 0.0, "absorption_of_a_small_sphere_in_water_um2_per_um3": {"400 to 700 nm": 16, "700 to 1350 nm": 6.7}, "mean_interband_ε2_from_800_to_2500_nm": 5.4}, "ground_state": {"method": "r²SCAN", "program": "dft", "energy_above_hull_meV_per_atom": 22, "magnetic_order": "none"}, "notes_on_the_results": {"notes": ["The free electrons' plasma energy is 3.72 eV (3.9 along b, 3.9 at 4° from a and 3.4 nearly perpendicular to the ab plane). The plasmon is given for light polarised in the direction in which the crystal conducts best. That polarisation's ε₁ first rises through zero at 0.94 eV, but with an ε₂ of 8.7 that is too damped to count as a plasmon. The lowest zero that is sharp, or has little loss, is the plasmon at 17.68 eV.", "Up to 8 eV, the mean ε₂ of the transitions between bands has local peaks of 13 at 1.9 eV and 8.6 at 5.1 eV. For light polarised in the direction in which the crystal conducts best, the ε₂ of the transitions between bands is already over 1 at 0.3 eV, the lowest energy that is looked at, so no onset is given. A clear window, in which it stays under 1 just above the plasmon, is looked for only where the plasmon lies under 5 eV.", "At 633 nm, depending on the polarisation, the reflectance runs from 38 to 44%, a contrast of 6 points.", "Between 0.5 and 5 eV, a small sphere of it in water absorbs with its most prominent peak at 0.79 eV, where its cross-section for each volume is 14 μm² per μm³ and ε is −2.5 + 3.2i for the polarisation that absorbs most. By 5 eV that cross-section has risen further, to 43. The sphere's plasmon needs ε₁ near −3.5 and a small ε₂.", "From 5.52 eV to 7.76 eV, ε₁ is negative for one polarisation and positive for another, and that is the widest of several such stretches. But to count as hyperbolic it has to be larger in size than ε₂ in both, and no such range is 0.05 eV wide. Within that stretch it comes nearest at 6.17 eV, where ε is −1.2 + 6.3i along b and 1.1 + 6.1i nearly perpendicular to the ab plane."]}, "run_times": {"this_property": ["r²SCAN single point with independent-particle optics (8 atoms, 384 k-points, 192-point k-mesh for the optics, 111 bands, k·p interpolation between the k-points): 89 s on 4 vCPUs (AMD EPYC)."]}}